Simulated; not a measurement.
{"formula": "SrTiO3", "space_group": "Pm-3m", "property": "the elastic constants, and the bulk, shear and Young's moduli, in a hybrid", "method": {"name": "small strains in a hybrid, starting from the crystal as relaxed in r²SCANh", "program": "dft", "run_in": "r²SCANh", "as_run": ["The DFT code strained the relaxed crystal in r²SCANh. Its stresses are corrected for a coarse k-mesh by runs of r²SCAN."], "in_general": "The crystal is strained slightly along each independent direction, in the hybrid that relaxed it and its own magnetic order. Each cell's atoms are relaxed on a coarse k-mesh, and r²SCAN's change of stress on a fine one corrects for that, except in a magnetic or correlated insulator, or where a strain nearly closes r²SCAN's gap. The moduli are Hill's means at 0 K. The DFT code relaxes the crystal and each strained cell's atoms, and gives the stresses. Our own scripts combine them and fit the constants."}, "notes": ["The DFT code strained the relaxed crystal in r²SCANh. Its stresses are corrected for a coarse k-mesh by runs of r²SCAN."], "values": {"bulk_modulus_in_GPa": 196, "shear_modulus_in_GPa": 127, "Young's_modulus_in_GPa": 313}, "structure": {"cell": {"a": 3.896}, "sites": [["Sr", "1a", 0, 0, 0], ["Ti", "1b", 0.5, 0.5, 0.5], ["O", "3c", 0, 0.5, 0.5]], "relaxed_in": "r²SCANh", "starting_structure": "a measured one from the Crystallography Open Database"}, "notes_on_the_results": {"notes": ["Elastic constants in GPa (atoms relaxed under strains of about 1%): C₁₁ = 364, C₁₂ = 112, C₄₄ = 127.", "A polycrystal, by Hill's mean: bulk modulus 196 GPa, shear modulus 127 GPa, Young's modulus 313 GPa, Poisson's ratio 0.23.", "Held at the hybrid's lattice and not its own, and with its atoms relaxed, r²SCAN gives a bulk modulus of 197 GPa and a shear modulus of 125 GPa."]}, "run_times": {"this_calculation": ["r²SCAN relaxation in a fixed cell for the elastic constants, 3 runs (5 atoms, 500 k-points, 1 step): 4 to 9 s each on 4 vCPUs (Intel Xeon), summing to 22 s.", "r²SCANh relaxation in a fixed cell for the elastic constants, 2 runs (5 atoms, 5×5×5 k-mesh, 1 step): 10 to 24 s each on 16 vCPUs.", "r²SCAN single point for the elastic constants, 4 runs (5 atoms): from 2 s (5×5×5 k-mesh) to 4 s (500 k-points) on 4 vCPUs (Intel Xeon), summing to 12 s.", "Together these used 11 vCPU-minutes."]}}